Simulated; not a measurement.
{"formula": "Rb2Cu2HgCl6", "space_group": "C2/m", "property": "spin–orbit splittings at the band edges", "method": {"name": "r²SCAN with spin–orbit coupling", "program": "dft", "known_error": "In our tests on 11 semiconductors with no atom heavier than tellurium, r²SCAN's split-off energies were typically 5% under the measured ones (in Carrier and Wei, arXiv:cond-mat/0403409), while its gaps are usually too narrow, and its spin splittings have had only one test against measurement (Sakano et al., arXiv:1205.3005)."}, "notes": ["The bands, and so the gap, were made self-consistent with spin–orbit coupling, with no atom moved.", "The crystal has an inversion, which with time reversal keeps every level twofold, so no band's spins are split.", "The remaining notes are on the crystal's structure and ground state.", "r²SCAN binds monovalent Cu in halides too weakly against divalent Cu and the metal, by 0.3 to 0.5 eV for each Cu atom in our tests against measurement. So it makes the real CuCl, CuBr and CuI unstable, and halides with less Cu too stable.", "r²SCAN+rVV10 puts Cu's and Ag's filled d levels too high, so such a compound's gap is typically 1 to 2 eV too narrow, and can close."], "structure": {"cell": {"a": 12.803, "b": 7.212, "c": 7.263, "beta": 119.47}, "sites": [["Rb", "4i", 0.2314, 0, 0.7098], ["Cu", "4i", 0.4433, 0, 0.2947], ["Hg", "2a", 0, 0, 0], ["Cl", "4i", 0.2487, 0, 0.1782], ["Cl", "8j", 0.0439, 0.2482, 0.297]], "relaxed_in": "r²SCAN+rVV10", "starting_structure": "a calculated one from the Alexandria database"}, "values": {"r²SCAN_gap_without_the_coupling_eV": 0.51, "r²SCAN_gap_with_the_coupling_eV": 0.5, "valence_top_at": "Γ", "conduction_bottom_at": "Γ", "valence_spin_splitting_meV": 0, "valence_spin_splitting_coefficient_α_eV_Å": 0, "conduction_spin_splitting_meV": 0, "conduction_spin_splitting_coefficient_α_eV_Å": 0}, "ground_state": {"method": "r²SCAN+rVV10", "program": "dft", "energy_above_hull_meV_per_atom": 43, "magnetic_order": "none"}, "notes_on_the_results": {"notes": ["Without the coupling, neither edge is a threefold level that lies clear of the other bands, so no split-off energy is given."]}, "run_times": {"this_property": ["r²SCAN single point, 2 runs (11 atoms): 8 s (30 k-points) and 17 s (5×5×5 k-mesh) on 4 vCPUs (Intel Xeon).", "r²SCAN single point with band energies (11 atoms, 96 k-points, bands at 114 k-points): 19 s on 16 vCPUs (Intel Xeon).", "r²SCAN single point with band energies (11 atoms, 96 k-points, bands at 5 k-points): 8 s on 4 vCPUs (AMD EPYC).", "r²SCAN+SOC single point with band energies (11 atoms, 48 k-points, with a search for the band edges over many further k-points): 26 s on 16 vCPUs (Intel Xeon).", "Together these used 14 vCPU-minutes."]}}